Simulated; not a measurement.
{"formula": "Cu3ZnF8", "space_group": "P1", "property": "band gap and magnetic moments under pressure", "method": {"name": "r²SCAN, from cells of slightly less and more volume with the shape and atoms relaxed, at 0 K", "program": "dft", "known_error": "In our tests of r²SCAN on nine mostly stiff crystals without moments, the gap's dE/d ln V was on average 1.0 eV from the measured one and its dE/dP 7 meV per GPa, though a soft crystal's error per GPa can be many times that, and those tests say nothing of a magnet's slopes."}, "notes": ["The remaining notes are on the crystal's structure and ground state.", "r²SCAN can choose the wrong magnetic order, or give one to a crystal that really has none."], "caution": "Some of these results are doubtful; see the notes after them.", "values": {"gap_slope_with_pressure_meV_per_GPa": -22.7, "gap_slope_with_log_volume_eV": 0.76, "least_direct_gap_slope_with_log_volume_eV": 0.83, "log_moment_slope_with_log_volume": 0.06, "hydrostatic_bulk_modulus_GPa": 33.4}, "structure": {"cell": {"a": 3.732, "b": 6.616, "c": 6.804, "alpha": 62.28, "beta": 87.82, "gamma": 82.54}, "sites": [["Cu", "1a", 0, 0, 0], ["Cu", "1a", 0.0164, 0.7887, 0.5799], ["Cu", "1a", 0.4589, 0.4767, 0.9882], ["Zn", "1a", 0.4779, 0.2714, 0.5671], ["F", "1a", 0.0653, 0.7343, 0.8769], ["F", "1a", 0.4164, 0.5259, 0.6814], ["F", "1a", 0.4688, 0.4789, 0.2594], ["F", "1a", 0.4973, 0.0246, 0.9587], ["F", "1a", 0.5651, 0.9803, 0.5359], ["F", "1a", 0.9165, 0.3044, 0.0418], ["F", "1a", 0.985, 0.2134, 0.6693], ["F", "1a", 0.9973, 0.7994, 0.3069]], "relaxed_in": "r²SCAN", "starting_structure": "a calculated one from the Alexandria database"}, "ground_state": {"method": "r²SCAN", "program": "dft", "energy_above_hull_meV_per_atom": 76, "band_gap_eV": 1.08, "magnetic_order": "antiferromagnetic"}, "notes_on_the_results": {"notes": ["With 2% less and more volume (steps of 0.02 in ln V), and the shape and atoms relaxed, in the same magnetic order, the pressure changes by +0.70 and −0.63 GPa, which is a bulk modulus of 33.4 GPa. Each 1% of volume changes a by 0.34%, b by 0.51% and c by −0.22%, and the angles too.", "The r²SCAN gap changes by −13 meV when squeezed and by +18 meV when stretched, so dE/d ln V is 0.76 eV and dE/dP is −22.7 meV per GPa.", "The least direct gap changes by −14 meV when squeezed and by +19 meV when stretched, so its dE/d ln V is 0.83 eV and its dE/dP is −24.8 meV per GPa.", "The integral of the spin density's size, which is 0.25 μB per atom, changes by −0.14% when squeezed and by +0.10% when stretched, so d ln m/d ln V is 0.06.", "A slope of under 1 eV in the volume is within the method's error, so even its sign is unsure.", "The remaining notes are on the crystal's structure and ground state.", "The crystal's relaxation began in space group Cm with 12 atoms in the primitive cell, and didn't keep that symmetry.", "Without a U, the gap in r²SCAN of a compound with moments on an open d shell can be several times too narrow."]}, "run_times": {"this_property": ["r²SCAN relaxation in a fixed cell, 11 runs (24 atoms, 150 k-points, spin-polarised): from 71 s (2 steps) to 2.4 min (5 steps) on 16 vCPUs (AMD EPYC), summing to 21 min.", "r²SCAN single point with band energies, 3 runs (24 atoms, 150 k-points, spin-polarised): from 63 s (bands at 69 k-points) to 69 s (bands at 37 k-points) on 16 vCPUs, summing to 3.3 min.", "Together these used 6.4 vCPU-hours."]}}